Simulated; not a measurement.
{"formula": "LaMg11", "space_group": "I4_1/amd", "property": "electric field gradients and quadrupole couplings", "method": {"name": "r²SCAN", "program": "dft", "known_error": "In our tests on 74 crystals, 83 quadrupole couplings of various elements lay typically 10% from the measured ones, and within 25% four times in five, though small ones can be far off."}, "notes": ["The gradients are for atoms at rest. Vzz is the tensor's principal value of largest size. A coupling is the size of eQVzz/h, for the isotope's tabulated quadrupole moment Q (Stone, IAEA, INDC(NDS)-0833, 2021). A site's number counts its element's sites in the structure's order."], "caution": "Some of these results are doubtful; see the notes after them.", "values": {"sites": {"La": {"Vzz_1e21_V_per_m2": 0.26, "asymmetry": 0.0, "Vzz_axis": "along c (towards a neighbouring Mg)", "isotope": "139La", "quadrupole_coupling_size_MHz": 1.29, "highest_NQR_line_MHz": 0.277}, "Mg1": {"Vzz_1e21_V_per_m2": -0.07, "asymmetry": 0.0, "isotope": "25Mg", "quadrupole_coupling_size_MHz": 0.32, "highest_NQR_line_MHz": 0.096}, "Mg2": {"Vzz_1e21_V_per_m2": 0.64, "asymmetry": 0.42, "isotope": "25Mg", "quadrupole_coupling_size_MHz": 3.06, "highest_NQR_line_MHz": 0.891}, "Mg3": {"Vzz_1e21_V_per_m2": 0.4, "asymmetry": 0.41, "isotope": "25Mg", "quadrupole_coupling_size_MHz": 1.94, "highest_NQR_line_MHz": 0.564}}}, "structure": {"origin_choice": 2, "cell": {"a": 12.223, "c": 7.864}, "sites": [["La", "4a", 0, 0.75, 0.125], ["Mg", "4b", 0, 0.25, 0.375], ["Mg", "8d", 0, 0, 0.5], ["Mg", "32i", 0.1223, 0.0455, 0.1773]], "relaxed_in": "r²SCAN", "starting_structure": "a calculated one from the Alexandria database"}, "ground_state": {"method": "r²SCAN", "program": "dft", "energy_above_hull_meV_per_atom": 26, "magnetic_order": "none"}, "notes_on_the_results": {"notes": ["At La, a coarser mesh of k-points changes the gradient by 16%.", "At Mg1, Mg2 and Mg3, a coarser mesh of k-points may change the gradient by up to a quarter, or by 0.04 × 10²¹ V/m² where it is small."]}, "run_times": {"this_property": ["r²SCAN single point with electric field gradients, 2 runs (24 atoms): 6 s (160 k-points) and 10 s (320 k-points) on 16 vCPUs (AMD EPYC)."]}}